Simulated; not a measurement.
{"material": "amorphous SiO₂/largely crystalline HfO₂ with an oxide layer of 75% Li and 25% Pr", "family": "dipole layers between amorphous silica and largely crystalline hafnia", "design": {"dopant": "Pr", "codopant": "Li", "share": 75}, "added_cations_1e14_per_cm2": {"Li": 5.44, "Pr": 1.81}, "method": "Learned potentials made this structure. NEP89 quenched the two films, and PET-MAD relaxed them, and then, with every mass set to 25 u, melted the middle of the stack at 5000 K, held it at 3200 K for 4.5 ps, cooled it to 1400 K in 9 ps and then to 100 K, and relaxed it. r²SCAN in our DFT code at 500 eV (PAW, Γ point, dipole correction) then relaxed it for up to 12 steps, towards 0.12 eV/Å. Atoms tagged 0 stayed where the potentials put them, and those tagged 2 moved as one body. The undoped stacks' and crystalline oxides' values were calculated beforehand in our DFT code, with the same PAW files. A threshold shift is the vacuum step of a blank, which is the same stack with a layer of HfO₂, less this stack's. The learned potential is poor for open 4f shells, so it melted La in place of Pr, and only the DFT relaxation tells the two apart. There Pr is trivalent, with its 4f electrons held in the core, so their levels are left out of the gap.", "check_against_measurements": "This method missed its check: for six elements, differences between mean shifts were 0.32 V off, where 0.25 was allowed and predicting no change gives 0.44. That supports a large change's direction, and not its size. The other quantities are unchecked. No measured shift was compared for Li. No measured shift was compared for Pr.", "limits": "There is no silicon channel, gate metal or fixed charge, and the layer was put at the interface by hand. The potentials have no explicit long-range electrostatics. PET-MAD's energies favour large dipoles more than r²SCAN's do, so it probably exaggerates differences between layers. The slab's free faces can set its gap. The melt's height is fixed by an assumed volume for each oxide, which the added thickness mostly repeats.", "note": "This is one small glass. Its step scatters from glass to glass by 0.6 to 1.2 V, depending on the layer, so only the mean of many is a prediction. A state's shares are as our DFT code divides it among the atoms, and another division would give other shares.", "caution": "Some of these results are doubtful; see the notes after them.", "zero_of_the_shifts": "The blank only adds HfO₂ to HfO₂, which should shift nothing, yet its vacuum step lies 0.26 ± 0.05 V from that of the stack with no layer, for an unknown cause. So the zero of these shifts is unsure by about that much, and those from the blank were mostly more negative than the measured ones.", "threshold_shift_of_all_cells_V": {"mean": -0.906, "standard_error": 0.068, "cells": 128, "mean_from_the_stack_with_no_layer": -0.641}, "r2SCAN": {"vacuum_step_hafnia_less_silica_eV": -0.863, "slab_gap_eV": 4.223, "highest_filled_state_shares": {"Si": 0.03, "O": 0.93, "Hf": 0.01, "Li": 0.03, "Pr": 0.0}, "lowest_empty_state_shares": {"Si": 0.01, "O": 0.51, "Hf": 0.35, "Li": 0.07, "Pr": 0.06}, "threshold_shift_V": -1.229, "largest_force_left_eV_per_angstrom": 0.106, "dopants": {"Li": {"effective_coordination_number": 3.34, "oxygen_bond_angstrom": 1.961, "share_of_its_oxygens_on_Si": 0.47, "share_of_its_oxygens_on_Hf": 0.68}, "Pr": {"effective_coordination_number": 5.16, "oxygen_bond_angstrom": 2.364, "share_of_its_oxygens_on_Si": 0.36, "share_of_its_oxygens_on_Hf": 0.64}}, "Si_O_Si_bridges": 43, "oxygens_on_one_Si": 10, "O_O_bonds": 0}, "structure_from_the_learned_potentials": {"cell_angstrom": [10.5, 10.5, 28.0], "elements": "Si O Si Si Si O O O O Si O O Si O O O O O Si O O Si O O Si Si O Si O Si O O O O Si O O Si O Si O O O Si Si O Si Si Si O Si O O O Si O O O O O O O O Si O O O O O Si O O O Hf Hf Hf Hf Hf Hf O Hf O Hf O O O O O Hf Hf O O O O Hf O O O Hf O O O O O Hf O O O O Hf Hf Hf Hf O O O O O O O O Hf O Hf O O O Hf O O O O Hf O O O O Hf O Hf O O Hf O O O Li O Li Li Li O Li Pr O Li O Pr", "tags": "11110110001110111110001100100110001001000111100100111100011001000011011112122121111121212221122221111212121121221211221111211221112211222222122211111111111111", "positions_angstrom": [[7.403, 1.258, 10.77], [7.85, 2.307, 11.908], [6.524, 8.896, 11.586], [2.319, 7.3, 9.503], [8.864, 7.868, 6.362], [10.434, 2.601, 12.25], [1.777, 6.151, 10.559], [5.533, 2.681, 6.7], [7.373, 4.471, 6.06], [2.384, 2.802, 8.915], [2.818, 9.467, 12.741], [9.246, 3.964, 10.332], [5.28, 5.092, 11.817], [10.433, 10.126, 8.591], [4.443, 10.387, 10.63], [8.694, 1.126, 9.806], [9.465, 7.685, 10.341], [3.498, 1.957, 9.702], [8.184, 7.485, 9.426], [9.747, 3.645, 5.411], [7.304, 3.575, 8.504], [9.928, 2.061, 5.791], [6.44, 6.098, 12.275], [0.301, 10.105, 13.62], [4.35, 5.27, 8.82], [6.373, 3.944, 7.21], [2.654, 8.588, 10.386], [0.784, 9.171, 7.579], [3.167, 4.187, 8.701], [2.289, 5.521, 11.997], [2.31, 3.876, 11.967], [6.188, 0.344, 5.681], [8.029, 0.079, 7.526], [1.421, 7.861, 8.264], [1.392, 2.586, 11.604], [2.064, 2.247, 7.452], [4.922, 0.519, 8.034], [6.828, 8.934, 14.486], [10.311, 8.581, 6.442], [8.949, 4.845, 6.193], [3.718, 6.763, 8.899], [1.279, 5.948, 13.181], [6.988, 10.428, 11.547], [8.485, 4.548, 9.04], [4.757, 1.017, 9.551], [1.906, 10.106, 6.895], [2.13, 1.106, 6.319], [9.087, 3.358, 11.842], [5.07, 1.144, 6.534], [5.334, 5.141, 7.551], [3.677, 9.227, 11.423], [5.0, 8.422, 11.933], [6.106, 1.763, 9.982], [3.842, 5.905, 12.314], [7.746, 10.481, 5.921], [3.649, 1.097, 5.735], [9.071, 6.394, 5.687], [5.127, 4.953, 10.197], [5.716, 10.06, 14.221], [9.815, 1.931, 7.42], [0.899, 1.515, 5.32], [8.159, 9.638, 15.077], [9.45, 4.824, 7.75], [9.256, 0.728, 8.359], [8.181, 7.773, 7.847], [7.981, 8.925, 5.481], [5.39, 3.726, 12.601], [8.741, 4.468, 12.907], [8.751, 1.072, 5.204], [1.83, 0.073, 13.417], [7.784, 5.901, 9.562], [1.171, 2.66, 9.98], [1.821, 1.259, 19.145], [7.122, 9.23, 22.367], [3.699, 5.169, 18.722], [8.872, 6.646, 21.268], [5.37, 1.395, 21.266], [0.341, 5.275, 18.692], [5.37, 6.644, 21.269], [5.303, 4.053, 18.557], [4.321, 0.347, 15.523], [8.842, 0.864, 19.101], [6.996, 0.346, 18.378], [4.596, 2.055, 14.687], [1.869, 0.025, 22.737], [6.174, 0.729, 16.598], [0.125, 5.238, 20.789], [9.402, 4.046, 18.163], [0.121, 9.233, 22.368], [1.87, 6.645, 21.273], [0.118, 10.487, 20.784], [8.91, 6.326, 19.161], [9.527, 7.27, 14.562], [3.619, 10.482, 20.782], [0.121, 3.981, 22.37], [7.122, 2.508, 20.978], [1.868, 2.831, 22.793], [5.224, 6.672, 19.163], [7.422, 4.714, 18.698], [7.316, 8.419, 12.956], [6.896, 5.788, 17.158], [8.872, 8.082, 22.795], [9.943, 9.228, 17.241], [5.37, 0.023, 22.739], [10.126, 9.105, 15.232], [0.122, 7.763, 20.978], [0.607, 6.389, 17.061], [3.757, 6.379, 17.015], [8.869, 0.024, 22.743], [3.471, 0.107, 18.631], [8.872, 1.395, 21.268], [3.621, 9.231, 22.366], [0.136, 0.186, 18.48], [1.871, 8.085, 22.796], [6.941, 8.862, 18.03], [6.936, 8.244, 10.177], [7.123, 10.481, 20.782], [3.62, 7.757, 20.981], [1.804, 9.344, 18.456], [10.308, 4.268, 15.493], [2.011, 6.619, 19.151], [5.686, 7.45, 17.319], [0.12, 2.515, 20.975], [0.485, 6.044, 15.044], [2.424, 0.292, 14.879], [7.122, 7.758, 20.979], [8.868, 5.273, 22.74], [9.191, 2.916, 16.455], [1.442, 8.018, 15.458], [7.445, 2.812, 17.767], [5.371, 2.831, 22.792], [3.617, 5.23, 20.786], [2.227, 7.759, 17.32], [6.118, 7.711, 15.258], [7.118, 5.232, 20.784], [3.62, 2.508, 20.979], [5.369, 5.272, 22.742], [3.62, 3.979, 22.37], [8.872, 2.832, 22.795], [1.868, 1.397, 21.264], [4.061, 9.074, 17.216], [5.371, 8.082, 22.793], [7.121, 3.979, 22.368], [1.871, 5.274, 22.749], [0.006, 1.478, 16.926], [2.108, 1.349, 12.373], [1.921, 2.393, 17.547], [3.572, 1.4, 17.151], [4.031, 2.646, 13.048], [7.187, 0.878, 14.931], [7.073, 3.41, 13.416], [7.726, 2.678, 15.123], [8.682, 7.917, 18.106], [8.771, 6.603, 12.282], [1.995, 4.126, 18.312], [5.186, 7.06, 13.404], [5.307, 0.93, 19.197], [5.658, 3.158, 16.342]]}, "structure_after_r2SCAN": {"cell_angstrom": [10.5, 10.5, 28.0], "elements": "Si O Si Si Si O O O O Si O O Si O O O O O Si O O Si O O Si Si O Si O Si O O O O Si O O Si O Si O O O Si Si O Si Si Si O Si O O O Si O O O O O O O O Si O O O O O Si O O O Hf Hf Hf Hf Hf Hf O Hf O Hf O O O O O Hf Hf O O O O Hf O O O Hf O O O O O Hf O O O O Hf Hf Hf Hf O O O O O O O O Hf O Hf O O O Hf O O O O Hf O O O O Hf O Hf O O Hf O O O Li O Li Li Li O Li Pr O Li O Pr", "tags": "11110110001110111110001100100110001001000111100100111100011001000011011112122121111121212221122221111212121121221211221111211221112211222222122211111111111111", "positions_angstrom": [[7.42, 1.31, 10.764], [7.878, 2.342, 11.917], [6.508, 8.943, 11.572], [2.336, 7.333, 9.498], [8.864, 7.868, 6.362], [10.457, 2.692, 12.264], [1.756, 6.219, 10.559], [5.533, 2.681, 6.7], [7.373, 4.471, 6.06], [2.384, 2.802, 8.915], [2.763, 9.6, 12.7], [9.266, 3.941, 10.291], [5.318, 5.224, 11.794], [10.433, 10.126, 8.591], [4.483, 10.399, 10.607], [8.707, 1.163, 9.796], [9.394, 7.734, 10.391], [3.498, 1.954, 9.691], [8.142, 7.493, 9.441], [9.747, 3.645, 5.411], [7.304, 3.575, 8.504], [9.928, 2.061, 5.791], [6.46, 6.253, 12.269], [0.382, 10.446, 13.698], [4.35, 5.27, 8.82], [6.373, 3.944, 7.21], [2.692, 8.617, 10.381], [0.784, 9.171, 7.579], [3.167, 4.187, 8.701], [2.312, 5.663, 12.006], [2.292, 4.029, 11.989], [6.188, 0.344, 5.681], [8.029, 0.079, 7.526], [1.421, 7.861, 8.264], [1.416, 2.718, 11.625], [2.064, 2.247, 7.452], [4.922, 0.519, 8.034], [6.877, 9.224, 14.46], [10.311, 8.581, 6.442], [8.949, 4.845, 6.193], [3.718, 6.763, 8.899], [1.364, 6.172, 13.204], [7.02, 10.455, 11.488], [8.483, 4.555, 9.035], [4.778, 1.044, 9.544], [1.906, 10.106, 6.895], [2.13, 1.106, 6.319], [9.096, 3.419, 11.824], [5.07, 1.144, 6.534], [5.334, 5.141, 7.551], [3.672, 9.296, 11.432], [4.988, 8.524, 12.012], [6.113, 1.809, 9.981], [3.875, 6.027, 12.274], [7.746, 10.481, 5.921], [3.649, 1.097, 5.735], [9.071, 6.394, 5.687], [5.159, 5.02, 10.184], [5.813, 10.4, 14.218], [9.815, 1.931, 7.42], [0.899, 1.515, 5.32], [8.233, 9.897, 15.028], [9.45, 4.824, 7.75], [9.256, 0.728, 8.359], [8.181, 7.773, 7.847], [7.981, 8.925, 5.481], [5.447, 3.854, 12.555], [8.734, 4.566, 12.838], [8.751, 1.072, 5.204], [1.936, 0.284, 13.445], [7.784, 5.903, 9.56], [1.195, 2.714, 10.002], [1.961, 1.725, 19.183], [7.254, 9.719, 22.413], [3.811, 5.644, 18.774], [9.004, 7.135, 21.314], [5.502, 1.883, 21.311], [0.449, 5.743, 18.742], [5.502, 7.133, 21.315], [5.409, 4.53, 18.591], [4.476, 0.719, 15.561], [8.986, 1.305, 19.15], [7.136, 0.79, 18.462], [4.7, 2.422, 14.737], [2.001, 0.514, 22.782], [6.322, 1.115, 16.652], [0.257, 5.726, 20.834], [9.504, 4.542, 18.183], [0.254, 9.722, 22.414], [2.002, 7.133, 21.318], [0.25, 10.976, 20.829], [9.035, 6.805, 19.213], [9.651, 7.56, 14.545], [3.751, 10.971, 20.827], [0.254, 4.47, 22.415], [7.254, 2.996, 21.023], [2.001, 3.32, 22.839], [5.35, 7.142, 19.21], [7.536, 5.189, 18.749], [7.31, 8.556, 12.977], [7.025, 6.254, 17.21], [9.004, 8.571, 22.841], [10.057, 9.69, 17.244], [5.502, 0.512, 22.784], [10.195, 9.419, 15.256], [0.254, 8.252, 21.023], [0.706, 6.838, 17.104], [3.863, 6.837, 17.064], [9.001, 0.512, 22.788], [3.605, 0.577, 18.673], [9.004, 1.884, 21.313], [3.754, 9.72, 22.412], [0.279, 0.646, 18.516], [2.003, 8.573, 22.842], [7.064, 9.308, 18.084], [6.868, 8.248, 10.163], [7.255, 10.97, 20.828], [3.752, 8.246, 21.026], [1.93, 9.817, 18.46], [10.401, 4.686, 15.538], [2.13, 7.107, 19.186], [5.798, 7.912, 17.377], [0.253, 3.004, 21.02], [0.646, 6.419, 15.087], [2.624, 0.513, 14.86], [7.254, 8.246, 21.024], [9.0, 5.762, 22.785], [9.294, 3.345, 16.524], [1.54, 8.39, 15.465], [7.581, 3.229, 17.881], [5.503, 3.32, 22.838], [3.749, 5.719, 20.832], [2.333, 8.209, 17.351], [6.148, 8.049, 15.29], [7.251, 5.72, 20.83], [3.752, 2.997, 21.024], [5.501, 5.761, 22.788], [3.752, 4.468, 22.415], [9.005, 3.321, 22.841], [2.0, 1.885, 21.31], [4.199, 9.523, 17.273], [5.503, 8.571, 22.838], [7.253, 4.468, 22.413], [2.003, 5.763, 22.794], [0.158, 1.963, 16.995], [2.219, 1.542, 12.396], [2.06, 2.858, 17.597], [3.717, 1.843, 17.176], [4.065, 2.838, 13.072], [7.349, 1.207, 15.007], [7.083, 3.557, 13.441], [7.824, 3.043, 15.212], [8.795, 8.375, 18.134], [8.792, 6.743, 12.395], [2.112, 4.602, 18.365], [5.266, 7.216, 13.466], [5.439, 1.412, 19.233], [5.774, 3.471, 16.477]]}, "notes_on_the_results": {"known_limit": "Where our DFT code holds a lanthanide's 4f shell in the core, it uses pslibrary's PAW files with an added f projector. That projector was set by agreement with VASP, so a repeat in VASP isn't wholly independent. "}, "run_times": ["melt and quench of 2 cells with the learned potential PET-MAD, 64 runs (158 atoms): 2,025 to 6,160 s each on 4 vCPUs (AMD EPYC, Intel Xeon).", "r²SCAN relaxation in our DFT code, 128 runs (158 atoms): 114 to 981 s each on 16 vCPUs (AMD EPYC, Intel Xeon).", "HSE06 single point in our DFT code, 4 runs (158 atoms): 711 to 928 s each on 16 vCPUs (Intel Xeon)."]}